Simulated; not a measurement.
{"material": "amorphous Hf₉₀Al₅Si₅ oxynitride with 50% N", "nominal_atomic_percent": {"Al": 1.94, "Hf": 34.88, "N": 30.62, "O": 30.62, "Si": 1.94}, "how_its_cells_were_made": "The learned potential PET-MAD-S 1.6 cooled 6 melts of about 98 atoms (starting temperature 4400 to 4500 K) at 97 to 300 K/ps, with its pressure corrected to DFT's, to 45% of their starting temperature, and then to 300 K in a few ps. VASP, in r²SCAN+rVV10 without spin, then relaxed each glass's atoms and volume at 0 K. Springs kept the hot anions from pairing. So fast a quench leaves more disorder than a real glass has, and the composition may really crystallise or unmix.", "cell": "Number 6 of 6. One cell's values scatter about the glass's.", "atoms_in_the_cell": {"Al": 2, "Hf": 34, "N": 30, "O": 30, "Si": 2}, "structure": {"method": "A learned potential's quench, last relaxed in r²SCAN+rVV10 by our DFT code.", "cubic_cell_side_angstrom": 10.653, "positions_angstrom": {"Al": [[5.85, 7.16, 3.76], [10.41, 7.34, 5.21]], "Hf": [[8.42, 1.53, 6.86], [6.31, 0.53, 9.03], [6.64, 9.81, 5.94], [1.04, 4.83, 2.79], [3.97, 9.09, 0.66], [0.5, 4.18, 10.02], [7.45, 9.52, 1.55], [4.39, 4.27, 3.8], [3.97, 10.23, 3.63], [2.66, 7.31, 3.31], [7.69, 4.27, 4.78], [7.39, 3.62, 9.14], [4.56, 1.68, 0.75], [9.42, 1.57, 3.88], [0.48, 1.41, 8.54], [0.47, 9.16, 0.06], [1.39, 10.02, 6.07], [9.93, 4.33, 7.06], [1.61, 1.87, 1.57], [4.13, 7.16, 6.35], [6.48, 1.69, 3.24], [0.59, 9.62, 3.09], [9.18, 7.06, 2.61], [4.93, 1.93, 6.24], [9.26, 1.19, 0.48], [2.18, 7.21, 8.9], [6.75, 4.51, 1.48], [3.65, 4.93, 0.25], [9.44, 9.08, 7.99], [1.83, 2.35, 5.01], [9.3, 6.66, 10.14], [7.52, 6.64, 6.93], [6.16, 6.95, 9.85], [3.48, 10.15, 8.3]], "N": [[10.63, 2.94, 2.66], [2.07, 5.44, 9.87], [1.06, 3.54, 7.99], [5.32, 3.05, 2.16], [8.44, 5.18, 2.94], [7.98, 7.55, 8.81], [0.19, 7.76, 9.2], [8.55, 0.45, 2.36], [6.57, 2.2, 7.62], [9.49, 4.95, 9.05], [2.89, 8.5, 7.22], [3.38, 3.3, 6.23], [10.4, 5.23, 1.22], [3.82, 6.17, 4.58], [2.24, 9.08, 4.32], [10.13, 10.47, 9.52], [5.81, 4.88, 10.2], [3.02, 2.98, 0.47], [0.64, 0.65, 4.39], [4.54, 0.01, 10.05], [2.12, 0.7, 7.51], [0.64, 6.55, 3.75], [9.22, 2.98, 5.62], [5.85, 3.17, 4.82], [3.15, 0.41, 1.95], [9.47, 8.38, 1.09], [5.19, 10.55, 7.25], [8.39, 3.26, 0.58], [8.01, 2.95, 3.19], [0.47, 2.16, 10.51]], "O": [[5.56, 0.46, 4.66], [2.42, 9.12, 9.89], [0.19, 8.44, 6.51], [6.14, 2.2, 10.15], [10.2, 0.29, 6.93], [2.68, 5.82, 7.27], [1.08, 4.31, 5.62], [7.97, 0.56, 5.1], [5.58, 5.66, 2.71], [2.82, 5.54, 2.05], [7.69, 0.03, 10.49], [7.29, 8.0, 2.99], [8.11, 8.41, 6.22], [7.76, 10.36, 7.74], [4.39, 8.33, 2.65], [5.6, 6.84, 7.72], [5.74, 0.07, 2.09], [0.38, 0.18, 1.43], [7.62, 6.36, 0.65], [5.97, 8.57, 0.39], [2.54, 3.23, 3.36], [9.19, 2.42, 8.5], [5.36, 8.42, 5.11], [3.23, 0.91, 5.06], [6.7, 6.13, 5.08], [1.81, 8.5, 1.68], [9.46, 6.06, 6.01], [9.79, 8.54, 4.0], [4.03, 7.19, 10.21], [7.69, 4.61, 7.22]], "Si": [[9.26, 3.9, 2.0], [2.2, 4.29, 6.91]]}}, "density": {"method": "The volume that VASP's r²SCAN+rVV10 gave after the learned potential's quench.", "known_error": "It was 4% from the measured density (root mean square) in 45 oxide glasses and dense films.", "g_per_cm3": 9.72}, "thermal_conductivity": {"method": "Calculated by the harmonic theory of Allen and Feldman, in r²SCAN+rVV10 without spin, by our plane-wave PAW DFT code. That relaxed the cell's atoms again at its volume, to 0.003 eV/Å, and found its force constants by perturbation theory, at 500 eV and Γ. They were interpolated to 4×4×4 wavevectors, with the long-ranged forces of the Born charges. A mode's diffusivity sums its couplings to the others by the heat flux, and we gave that sum's delta function a Gaussian's standard deviation of 1.2 meV, which is four spacings of the lower half of the modes. The modes have Bose–Einstein statistics, and the structure is frozen at every temperature. Anharmonicity, the long free paths of sound waves, any electrons' heat and a film's interfaces are left out.", "known_error": "It usually reads low, and it failed its check on films. For about 55 bulk oxide glasses at room temperature, it gave a median 0.8 of the measured value, and 0.65 to 1.1 for eight in ten. About a quarter of those were measured as diffusivities, which we multiplied by our own heat capacities. For 19 oxide and nitride films the median was 0.8 too, but that range was 0.5 to 1.6, and it predicted the changes between one laboratory's films no better than assuming none. In–Zn and In–Ga–Zn oxides read 0.45 to 0.75, and no oxide of Hf or Zr could be checked. Other temperatures are nearly unchecked, and the cold values can be much lower still, as Si₃N₄'s was at 100 K.", "at_300_k_w_per_m_k": 0.829, "along_x_y_and_z_at_300_k_w_per_m_k": [0.844, 0.809, 0.835], "by_temperature_w_per_m_k": {"100 K": 0.422, "150 K": 0.567, "200 K": 0.682, "250 K": 0.767, "300 K": 0.829, "400 K": 0.909, "500 K": 0.953, "600 K": 0.98}}, "dielectric_response": {"method": "Perturbation theory in r²SCAN+rVV10 by our DFT code, on a shifted 2×2×2 mesh, with the ions' part from the harmonic modes at Γ. One soft mode can dominate that part in a cell.", "known_error": "These weren't themselves checked against measurements. In 356 oxide cells both constants were a median 2% above those of a method in VASP, whose static constant erred by about 25% against measured oxides. That one was 1.6 to 1.8 times too high for five of nine films with much La or Zr, and only 0.4 to 0.6 of the four highest measured constants, those of Nb₂O₅, SrTa₂O₆, LaLuO₃ and a bismuth borate.", "electronic_dielectric_constant": 5.98, "static_dielectric_constant": 30.9, "mean_born_charges_e": {"Al": 3.44, "Hf": 4.86, "N": -3.28, "O": -2.68, "Si": 3.35}}, "notes_on_the_results": {"remarks": ["1 of the 6 melts showed Bragg peaks at first, and ended amorphous only when cooled again, faster."]}, "run_times": ["r²SCAN+rVV10 relaxation, perturbation theory with a field and Allen–Feldman sums in our DFT code (98 atoms): 890 s on 16 vCPUs (AMD EPYC)."]}